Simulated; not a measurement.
{"formula": "NaLiCu2F8", "space_group": "I422", "property": "relaxed structure and formation energy", "method": {"name": "r²SCAN", "program": "dft", "known_error": "On oxides and halides in our tests, it missed measured formation enthalpies by 0.07 eV per atom and volumes by 1% on average. Its competing phases and elements may have used any of our builds. Put on one zero, their energies agreed within 0.13 meV per atom in nine of ten, but about one magnetic run in fifty ended in another state."}, "notes": ["A learned potential took the relaxation's first steps, and DFT finished it. No distortion of lower symmetry was looked for, except any that an order of spins or orbitals brings, so the crystal may be unstable against one.", "The hull is built from a list of measured and predicted phases of these elements, in the same method. Most of those were relaxed by a learned potential and then loosely by DFT, which in a few left the potential's cell as it was.", "In our tests the cohesive energies of 22 transition metals missed by 0.4 eV per atom on average, and a compound carries its elements' errors in proportion.", "Through its 8 F, Na shares edges with 4 Li, and corners with 8 Cu. Through its 8 F, Li shares edges with 4 Na, and corners with 8 Cu. Through its 4 F, Cu shares corners with 4 Na and 4 Li.", "The formation energy is relative to bcc Na, bcc Li, fcc Cu and F₂ molecules.", "Our list of phases has no other structure of this formula, so none was compared.", "In our tests on oxides and fluorides of Cu or Ag that is beyond divalent, the gap in r²SCAN was typically 45 to 65% narrower than HSE06's, which may itself be too wide."], "structure": {"cell": {"a": 5.249, "c": 9.781}, "sites": [["Na", "2a", 0, 0, 0], ["Li", "2b", 0, 0, 0.5], ["Cu", "4d", 0, 0.5, 0.25], ["F", "16k", 0.1641, 0.324, 0.625]], "relaxed_in": "r²SCAN", "before_relaxation": {"source": "a calculated one, made by putting other elements into a structure from the Materials Project or the Crystallography Open Database and relaxing it with the learned potential PET-OMat", "space_group": "I422", "cell": {"a": 5.362, "c": 10.028}, "sites": [["Na", "2a", 0, 0, 0], ["Li", "2b", 0, 0, 0.5], ["Cu", "4d", 0, 0.5, 0.25], ["F", "16k", 0.1626, 0.3241, 0.6255]]}}, "values": {"formation_energy_eV_per_atom": -2.107, "energy_above_hull_meV_per_atom": 65, "cohesive_energy_eV_per_atom": 3.56, "band_gap_eV": 1.67, "gap_is_direct": false, "least_direct_gap_eV": 1.78, "density_g_per_cm3": 3.81, "volume_Å3_per_atom": 11.23, "magnetic_order": "none", "dimensions_of_bonding": 3, "is_polar": false, "nearest_neighbours_Å": {"Cu–F": 1.76, "Li–F": 2.26, "Na–F": 2.34}, "neighbours": {"Na": "8 F at 2.34 Å [NaF₈ square antiprism]", "Li": "8 F at 2.26 Å [LiF₈ square antiprism]", "Cu": "4 F at 1.76 Å [CuF₄ square]", "F": "1 Cu at 1.76 Å, 1 Li at 2.26 Å and 1 Na at 2.34 Å"}, "shortest_distances_of_other_pairs_Å": {"Na–Cu": 3.59, "Li–Cu": 3.59, "Na–Li": 3.71, "Cu–Cu": 3.71}, "lowest_mixture_of_other_formulas": [{"formula": "LiCuF4", "space_group": "P2_1/c", "share_of_atoms": 0.5, "formation_energy_eV_per_atom": -2.191, "structure_is_from": "the Materials Project"}, {"formula": "NaCuF4", "space_group": "Cmc2_1", "share_of_atoms": 0.5, "formation_energy_eV_per_atom": -2.153, "structure_is_from": "our own calculations"}], "energy_above_that_mixture_meV_per_atom": 65}, "notes_on_the_results": {"notes": ["No moments survive from a start with parallel spins.", "The band gap is indirect, from the zone-boundary point k = (0, 0, 1) to the zone-boundary point k = (0.5, 0.5, 0). The least direct gap lies at the zone-boundary point k = (0.5, 0.5, 0). Here k is in the reciprocal axes of the conventional cell."]}, "run_times": {"relaxation_and_ground_state": ["The learned potential PET-MAD, first guess at the structure, which DFT may not use (12 atoms): 13 s on 4 vCPUs (Intel Xeon).", "r²SCAN single point, 2 runs (12 atoms): 13 s (75 k-points, spin-polarised) and 17 s (288 k-points) on 4 vCPUs (Intel Xeon).", "r²SCAN relaxation (12 atoms, 75 k-points, 6 steps): 13 s on 4 vCPUs (Intel Xeon).", "r²SCAN single point with band energies, 2 runs (12 atoms, 75 k-points): 13 s (bands at 26 k-points) and 19 s (bands at 61 k-points) on 4 vCPUs (Intel Xeon).", "Together these used 5.9 vCPU-minutes."]}}